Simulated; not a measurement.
{"formula": "LaVSe3", "space_group": "Pnma", "property": "magnetic ordering temperature, exchange couplings and magnons", "method": {"name": "r²SCAN fit to collinear orders' energies, with a classical Monte Carlo", "program": "The DFT code and UppASD 6.0.2", "known_error": "On insulators in our tests, it came within a quarter of the measured ordering temperature for 8 of 17, and was mostly too high."}, "notes": ["These values belong to the calculated collinear order, which may well not be the real one, and another order would have others.", "The couplings are from the energies of collinear orders, with the relaxed crystal held. 12 runs were made, in cells of up to 40 atoms. The k-meshes have 24 to 48 points.", "The Curie–Weiss temperature is much rougher than an ordering temperature, and can have the wrong sign where couplings compete.", "A coupling's neighbours are the number of such pairs that an atom of its first site has, on average.", "With the same couplings, quantum spins S would have mean-field and Curie–Weiss temperatures (S + 1)/S times as large as these classical ones.", "The remaining notes are on the crystal's structure and ground state.", "r²SCAN can choose the wrong magnetic order, or give one to a crystal that really has none."], "caution": "Some of these results are doubtful; see the notes after them.", "structure": {"cell": {"a": 8.188, "b": 3.991, "c": 13.957}, "sites": [["La", "4c", 0.0847, 0.25, 0.1682], ["V", "4c", 0.361, 0.25, 0.9557], ["Se", "4c", 0.2022, 0.25, 0.7919], ["Se", "4c", 0.3336, 0.25, 0.5049], ["Se", "4c", 0.477, 0.25, 0.1149]], "relaxed_in": "r²SCAN", "starting_structure": "a calculated one from the Open Quantum Materials Database"}, "values": {"curie_temperature_K": null, "mean_field_temperature_K": 826, "curie_weiss_temperature_K": 826, "model_keeps_the_order": true, "magnon_bandwidth_meV": 366, "mean_spins_with_what_they_induce_μB": {"V": 2.0}, "chief_couplings": [{"pair": "V–V", "distance_Å": 3.27, "neighbours": 2, "J_meV": 89.9}, {"pair": "V–V", "distance_Å": 3.99, "neighbours": 2, "J_meV": 16.9}, {"pair": "V–V", "distance_Å": 7.05, "neighbours": 2, "J_meV": -1.5}, {"pair": "V–V", "distance_Å": 7.48, "neighbours": 4, "J_meV": 0.8}]}, "ground_state": {"method": "r²SCAN", "program": "dft", "energy_above_hull_meV_per_atom": 11, "magnetic_order": "ferromagnetic", "kind_of_order_is_decided_in_this_method": false}, "notes_on_the_results": {"notes": ["They are fitted to E = −Σ J e·e over pairs of unit vectors, so a positive J favours parallel spins. There are 5 couplings, out to 7.5 Å, which take in those of longer bonds. Of the couplings, 1 is too small to tell from none, and taken as none. The fit has no separate term for one bond within that reach, at 6.52 Å, so its coupling is either missing or taken in by others. The fit misses the energies by 0.78 meV per spin, where those energies span 180 meV per spin.", "All of one atom's couplings add up to: V +214 meV.", "This order isn't quite stable in the model, but cooling it in UppASD finds nothing that is lower by a thousandth of its energy.", "In a classical Monte Carlo (UppASD) it orders at 19 K, against 826 K in mean field. Its couplings of over a twentieth of the strongest join the spins only into chains. The Monte Carlo's figure then rests on what little holds the order together, and on the shape of the sample that was simulated, so it isn't given as a value. Whether and where the real crystal orders would also depend on quantum fluctuations and on the anisotropy, which is left out.", "The magnons are from linear spin-wave theory without anisotropy, and some spins twist almost freely, at least in one direction, so no stiffness is given for the long waves.", "The remaining notes are on the crystal's structure and ground state.", "The magnetic order is undecided, since the lowest states are too close to rank with confidence.", "The gap depends on the order: in r²SCAN and on the same k-points, another state, with opposed spins and no net moment, has a gap that is 0.28 eV wider.", "Calculated moments can open a gap as narrow as this crystal's in one that is really a metal, as r²SCAN's do in TaSe₂, though a real gap may also be wider."]}, "run_times": {"this_property": ["r²SCAN single point, 12 runs (spin-polarised): from 14 s (20 atoms, 48 k-points) to 42 s (40 atoms, 24 k-points) on 16 vCPUs, summing to 5.6 min.", "UppASD, classical Heisenberg Monte Carlo temperature scan with the model's ground state and spin waves (4 spins and 20 couplings per cell, supercells of some thousands of spins): 25 s on 16 vCPUs (AMD EPYC).", "Together these used 96 vCPU-minutes."]}}